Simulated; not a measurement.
{"film": "amorphous In–Zn oxide (In:Zn = 1:3)", "defect": "one added H", "series": "Added H atoms in amorphous In–Zn oxide (In:Zn = 1:3), from site to site", "method": "Plane-wave PAW DFT in our DFT code, at the one k-point (¼, ¼, ¼) and at the film's own fixed lattice. r²SCAN found the structures, with the middle of a smooth cutoff at 330 eV in the searches and then at 540 eV. HSE06, DD-PBE0 and HISS are single points at those structures, at 510 eV. DD-PBE0 has 1/ε∞ = 0.252 of exact exchange, by the film's calculated ε∞, and HISS is a double range-separated hybrid. An even number of electrons was relaxed without spin, and then tested for a lower magnetic state in r²SCAN, but in the hybrids only at saddles with a narrow gap. \"HSE06, relaxed\" is no single point, but has each structure converged again in HSE06. At each charge DFT relaxed starting structures about the site, and for a full shell that stayed there a learned potential proposed more. The lowest form at the site was taken, which needn't be the lowest in the cell. Where hops were searched, it then settled, step by step, into any lower minimum that it reaches with its electrons kept, either over less than 0.2 eV or, if that minimum is no hop away, by a way no higher than its lowest hop. Values are for the settled form unless they say otherwise. H was searched throughout one sphere, of radius 3.5 Å about an O, so its forms lie at different places. At +1 it's a hydroxyl. At −1 it was searched as H⁻ on metal, and separately as a hydroxyl beside two electrons that metals trap within 4.2 Å of the H, and a level takes the lower of those in each method unless it says otherwise. That second search mostly began by drawing two metals together as the O between them made way. It had no learned potential, hops or settling, so how fast its form arises is unknown, and charge 0 wasn't started from it. A hop moves an O or H by over 1.5 Å to another site, or changes what an H is bonded to. It keeps any trapped electrons at every minimum and saddle on its way, and in r²SCAN has a barrier back of at least 0.15 eV. Its barrier is r²SCAN's highest saddle over the start, with no zero-point energy or correction for images. Where it has several, those within 0.1 eV of that one were tested too, and some lower ones, as where its prefactor is large. Its rate adds the waiting time over any of them that lengthens the wait by a quarter or more in some method. An untested one may still be the slowest. A rate is along that one way, and counts no time in any minimum but the start. A hop's end may fall further. A single hop may be undone, so these aren't the activation energies of diffusion. Climbing-image nudged elastic bands (NEBs) ran towards the likeliest neighbouring minima. A saddle was sought at each hump, and any that converged was relaxed down both sides, until saddles, or NEBs with no hump, joined the two ends, or a few rounds had run. The lowest hops found are given, with each sort of end in turn. Rates are from harmonic transition-state theory with quantum modes and no thermal expansion, times Skodje and Truhlar's tunnelling factor for a parabolic barrier. A prefactor is one saddle's rate divided by exp(−barrier/kT), so it includes the zero-point energy, which the barrier leaves out. Every method's rate has r²SCAN's prefactor, in which any other mode within 15 cm⁻¹ of zero counts as 15. The modes are the whole cell's, at the lower cutoff. Structures and charges are r²SCAN's. In, Ga and Zn count as bonded to O within 2.65, 2.35 and 2.5 Å, and to H within 2.45, 2.2 and 2.25. A bond to O is broken or made if it passes that by 0.15 Å on both sides. Coordinates are in Å from the O, the vacant site, the H or the middle of two H.", "film's_making": "The film is modelled by 7 cubic, periodic and stoichiometric cells of 153 atoms, with no surface and no hydrogen of their own. A learned potential cooled each from a melt, at 30 K/ps from 1,900 to 700 K, at no pressure. Most compositions were cooled more slowly, but those like this one then tend to crystallise. 3 more of this film's cells were dropped for beginning to crystallise. r²SCAN relaxed the cells to zero pressure, though a cube keeps a shear stress of about 1 GPa, and aged them: it put a vacancy (neutral, and +2) or a proton at each O, or a hydride beside each metal atom, relaxed, undid that and relaxed again, and kept any form that was over 0.04 eV lower with no O–O or metal–metal bond. A wider search can still find lower ones. A sputtered or ALD film isn't made so, and its structure may differ.", "known_errors": "At 34 sites r²SCAN's search was repeated with twice the effort and another seed. Of their 50 lowest barriers, 37 stayed within 0.05 eV. The rest moved by a median of 24%, and three several-fold, mostly as the defect began in another form. At the full cutoff and with opposite finite differences, 12 hops' r²SCAN prefactors moved by 0.08 of a decade (root mean square; 20%), but the harmonic approximation itself wasn't tested. Converged again in cells eight times as large, in r²SCAN at the lower cutoff, 61 barriers moved by 0.10 eV (root mean square; 12% of their mean), and most where the defect rearranges the film widely. Nine more had saddles whose filled level lay over r²SCAN's conduction edge or within 0.3 eV of it, and at least four of those ionised. Even with their electrons kept at the defect, the nine fell by 25% on average (17% in HSE06 at those structures), and two by over 75%. At the same structures, 31 r²SCAN barriers differed in VASP by 0.05 eV (root mean square; 6%). Against the RPA at the same structures, 36 barriers of defects with H were on average 12% lower in r²SCAN, and 7 to 8% in HSE06 and DD-PBE0, while HISS's scattered by 12%. For 24 of bare vacancies, the root mean square difference was 5% in HSE06 and DD-PBE0, 10% in r²SCAN and 14% in HISS. ", "lab_check": "We found no measurement of single hops in a film, or of H⁻'s, so only H⁺'s long-range diffusion was tested. For H⁺ in crystalline In₂O₃, HSE06's diffusivity at 450 °C was 6 times the measured one, within our bar of 30 times, but its activation energy was 44% (0.21 eV) too high, which misses our bar of 25%. In amorphous InGaZnO₄, HSE06's diffusivity (a geometric mean of eight cells) was off from four measured ones by a factor of 12 (from the logarithms' root mean square), within the bar of 30, being about 12 times too low at 100 °C and 19 times too high at 400. Its activation energy was 54% (0.44 eV) over the slope through those four, which misses the bar of 25%, and the other methods' were 46 to 68% over. The search was widened after the first comparison, in which HSE06 had a factor of 14 and 61%. The four are from one study, by way of a later paper's figure, of films rich in H whose ratio we took to be 1:1:1, and don't lie on one line: deuterium's slope up to 200 °C is 0.89 eV, and H's from 300 °C is 1.29. In crystalline ZnO, where we set no bar as measured slopes disagree, HSE06's diffusivity at 300 °C was about 85 times two measured ones, which traps may lower. Models of films' anneals and transistors' drift that were built on like calculations have missed their tests against measurements.", "cell": {"atoms": "In18 Zn54 O81", "side_Å": 12.39, "film's_density_g/cm³": 6.03}, "site": "cell 3, site 128, an O that was chosen at random, apart from its cell's others", "charges": [{"charge": "+1", "start": {"hydrogen_is": "a hydroxyl", "hydrogen": [{"nearest_O_Å": 0.972, "next_O_Å": 2.0, "between_those_O_Å": 2.73, "nearest_O's_metals": "Zn at 2.06 Å (4 O), Zn at 2.07 Å (4 O), Zn at 2.12 Å (4 O)", "Bader_charge_e": 0.58}]}, "search": "19 relaxations at neighbouring places, 48 NEBs and 47 saddles", "hops": [{"hop": "the proton moves to another O", "saddles_on_the_way": 1, "H_moves_Å": [1.62], "film's_change": {"furthest_move": "Zn by 0.59 Å", "move_over_0.5_Å": "1 Zn", "bonds_broken": "1 Zn–O", "bonds_made": "2 Zn–O"}, "saddle": {"its_unstable_mode_moves_most": "H", "hydrogen": [{"nearest_O_Å": 1.197, "next_O_Å": 1.26, "between_those_O_Å": 2.38, "nearest_O's_metals": "Zn at 1.93 Å (4 O), Zn at 1.94 Å (4 O), Zn at 2.05 Å (4 O)", "Bader_charge_e": 0.59}], "atoms_within_3.5_Å_of_the_moving_H_xyz": "H 0.00 0.00 0.00; O 0.91 -0.54 -0.56; O -1.07 -0.06 0.67; Zn -0.11 -1.83 0.66; Zn -2.21 0.07 -0.91; Zn 0.56 -0.79 -2.44; Zn 2.58 0.42 -0.41; Zn 0.56 2.92 0.26; O -1.38 -0.13 -2.64; Zn -1.58 0.81 2.42; O -0.98 2.57 1.40; O 0.90 -2.06 2.28; O 2.14 2.35 -0.63; Zn 2.27 -0.77 2.45; O -1.31 -3.22 0.18", "imaginary_wavenumber_cm⁻¹": 1014}, "end": {"hydrogen_is": "a hydroxyl", "hydrogen": [{"nearest_O_Å": 0.988, "next_O_Å": 1.85, "between_those_O_Å": 2.64, "nearest_O's_metals": "Zn at 1.97 Å (4 O), Zn at 1.98 Å (4 O), Zn at 2.15 Å (4 O)", "Bader_charge_e": 0.58}]}, "end_over_the_start_eV": {"r²SCAN": 0.34, "HSE06": 0.38, "DD-PBE0": 0.38, "HISS": 0.48, "HSE06, relaxed": 0.38}, "barrier_eV": {"r²SCAN": 0.51, "HSE06": 0.56, "DD-PBE0": 0.56, "HISS": 0.72, "HSE06, relaxed": 0.56}, "barrier's_range_across_methods": {"eV": 0.21, "percent_of_their_mean": 36}, "zero-point_change_eV": -0.15, "rates": {"100 °C": {"prefactor_THz": 540.0, "log10_of_the_rate_per_second": {"r²SCAN": 7.9, "HSE06": 7.2, "DD-PBE0": 7.1, "HISS": 5.0, "HSE06, relaxed": 7.2}, "range_in_decades": 2.8, "H's_rate_over_D's": 2.8}, "250 °C": {"prefactor_THz": 170.0, "log10_of_the_rate_per_second": {"r²SCAN": 9.3, "HSE06": 8.9, "DD-PBE0": 8.8, "HISS": 7.3, "HSE06, relaxed": 8.9}, "range_in_decades": 2.0, "H's_rate_over_D's": 2.3}, "400 °C": {"prefactor_THz": 97.0, "log10_of_the_rate_per_second": {"r²SCAN": 10.2, "HSE06": 9.8, "DD-PBE0": 9.8, "HISS": 8.6, "HSE06, relaxed": 9.8}, "range_in_decades": 1.6, "H's_rate_over_D's": 2.0}}}, {"hop": "the proton moves to another O", "saddles_on_the_way": 4, "H_moves_Å": [2.87], "film's_change": {"furthest_move": "Zn by 1.81 Å", "move_over_0.5_Å": "1 Zn and 1 O", "bonds_broken": "2 Zn–O", "bonds_made": "1 In–O and 3 Zn–O"}, "saddle": {"its_unstable_mode_moves_most": "H", "hydrogen": [{"nearest_O_Å": 1.16, "next_O_Å": 1.28, "between_those_O_Å": 2.36, "nearest_O's_metals": "Zn at 2.03 Å (4 O), In at 2.05 Å (5 O), Zn at 2.13 Å (4 O)", "Bader_charge_e": 0.6}], "atoms_within_3.5_Å_of_the_moving_H_xyz": "H 0.00 0.00 0.00; O -0.96 -0.06 -0.65; O 1.13 0.55 0.29; Zn 0.57 1.10 -1.58; Zn -1.57 1.70 0.16; Zn 2.53 -0.80 -0.02; O -1.09 1.49 2.01; Zn 1.00 1.61 2.00; In -2.24 -1.60 -0.19; Zn -0.85 -0.44 2.64; O 1.45 -2.38 -0.43; O -1.24 -2.10 1.70; O -0.49 2.72 -1.27; Zn 0.55 -2.79 1.28; O 0.97 -0.05 3.23; Zn 0.27 -2.78 -1.96", "imaginary_wavenumber_cm⁻¹": 778}, "end": {"hydrogen_is": "a hydroxyl", "hydrogen": [{"nearest_O_Å": 0.977, "next_O_Å": 2.05, "between_those_O_Å": 2.72, "nearest_O's_metals": "In at 2.12 Å (5 O), Zn at 2.12 Å (4 O), Zn at 2.16 Å (4 O)", "Bader_charge_e": 0.58}]}, "end_over_the_start_eV": {"r²SCAN": 0.44, "HSE06": 0.57, "DD-PBE0": 0.57, "HISS": 0.75, "HSE06, relaxed": 0.58}, "barrier_eV": {"r²SCAN": 0.61, "HSE06": 0.75, "DD-PBE0": 0.75, "HISS": 0.99, "HSE06, relaxed": 0.76}, "barrier's_range_across_methods": {"eV": 0.38, "percent_of_their_mean": 49}, "zero-point_change_eV": -0.16, "other_saddles_that_slow_it": [{"over_r²SCAN's_highest_eV": {"r²SCAN": -0.05, "HSE06": -0.18, "DD-PBE0": -0.18, "HISS": -0.39}, "imaginary_wavenumber_cm⁻¹": 114, "zero-point_change_eV": -0.02, "prefactor_THz": {"100 °C": 6.8, "250 °C": 6.4, "400 °C": 6.2}}, {"over_r²SCAN's_highest_eV": {"r²SCAN": -0.12, "HSE06": -0.28, "DD-PBE0": -0.29, "HISS": -0.52}, "imaginary_wavenumber_cm⁻¹": 125, "zero-point_change_eV": -0.02, "prefactor_THz": {"100 °C": 4.4, "250 °C": 4.1, "400 °C": 3.9}}], "rates": {"100 °C": {"prefactor_THz": 150.0, "log10_of_the_rate_per_second": {"r²SCAN": 5.0, "HSE06": 4.0, "DD-PBE0": 4.0, "HISS": 0.8, "HSE06, relaxed": 3.9}, "range_in_decades": 4.3, "H's_rate_over_D's": 1.4}, "250 °C": {"prefactor_THz": 47.0, "log10_of_the_rate_per_second": {"r²SCAN": 7.1, "HSE06": 6.4, "DD-PBE0": 6.4, "HISS": 4.1, "HSE06, relaxed": 6.3}, "range_in_decades": 3.0, "H's_rate_over_D's": 1.4}, "400 °C": {"prefactor_THz": 25.0, "log10_of_the_rate_per_second": {"r²SCAN": 8.2, "HSE06": 7.7, "DD-PBE0": 7.7, "HISS": 6.0, "HSE06, relaxed": 7.6}, "range_in_decades": 2.3, "H's_rate_over_D's": 1.3}}, "notes": ["Its rates, and H's over D's (in r²SCAN), count the other saddles given too, while the barrier and the prefactor beside them are those of r²SCAN's highest alone. A height over it is from single points at both saddles, as the search left them, with spin tested only at a narrow gap. Relaxed HSE06 takes HSE06's."]}, {"hop": "the proton moves to another O", "saddles_on_the_way": 4, "H_moves_Å": [3.16], "film's_change": {"furthest_move": "Zn by 1.46 Å", "move_over_0.5_Å": "1 Zn and 4 O", "bonds_broken": "3 Zn–O", "bonds_made": "1 In–O and 2 Zn–O"}, "saddle": {"its_unstable_mode_moves_most": "H", "hydrogen": [{"nearest_O_Å": 1.187, "next_O_Å": 1.27, "between_those_O_Å": 2.4, "nearest_O's_metals": "Zn at 1.98 Å (4 O), Zn at 2.01 Å (4 O), Zn at 2.13 Å (4 O)", "Bader_charge_e": 0.59}], "atoms_within_3.5_Å_of_the_moving_H_xyz": "H 0.00 0.00 0.00; O 0.35 -1.09 -0.30; O 0.18 1.23 0.26; Zn 1.95 0.26 0.08; Zn -0.48 1.70 -1.53; Zn -0.27 -1.96 1.37; O -2.24 0.82 -1.20; Zn -0.55 -1.94 -1.88; O -2.08 -1.26 1.74; Zn 0.13 2.39 1.92; In -3.04 -0.76 -0.16; Zn -1.68 0.39 2.70; O 2.74 -0.38 1.69; O 2.68 1.53 -1.15; O 0.15 0.81 3.24; Zn -2.46 2.37 0.09; O -2.16 -2.57 -0.88", "imaginary_wavenumber_cm⁻¹": 958}, "end": {"hydrogen_is": "a hydroxyl", "hydrogen": [{"nearest_O_Å": 1.012, "next_O_Å": 1.62, "between_those_O_Å": 2.62, "nearest_O's_metals": "Zn at 2.03 Å (4 O), Zn at 2.05 Å (4 O), Zn at 2.12 Å (4 O)", "Bader_charge_e": 0.61}]}, "end_over_the_start_eV": {"r²SCAN": 0.33, "HSE06": 0.37, "DD-PBE0": 0.37, "HISS": 0.46, "HSE06, relaxed": 0.38}, "barrier_eV": {"r²SCAN": 0.91, "HSE06": 1.07, "DD-PBE0": 1.08, "HISS": 1.38, "HSE06, relaxed": 1.08}, "barrier's_range_across_methods": {"eV": 0.47, "percent_of_their_mean": 43}, "zero-point_change_eV": -0.18, "rates": {"100 °C": {"prefactor_THz": 2700.0, "log10_of_the_rate_per_second": {"r²SCAN": 3.2, "HSE06": 1.0, "DD-PBE0": 0.9, "HISS": -3.2, "HSE06, relaxed": 0.9}, "range_in_decades": 6.3, "H's_rate_over_D's": 5.0}, "250 °C": {"prefactor_THz": 540.0, "log10_of_the_rate_per_second": {"r²SCAN": 6.0, "HSE06": 4.4, "DD-PBE0": 4.3, "HISS": 1.5, "HSE06, relaxed": 4.4}, "range_in_decades": 4.5, "H's_rate_over_D's": 3.1}, "400 °C": {"prefactor_THz": 250.0, "log10_of_the_rate_per_second": {"r²SCAN": 7.6, "HSE06": 6.4, "DD-PBE0": 6.3, "HISS": 4.1, "HSE06, relaxed": 6.3}, "range_in_decades": 3.5, "H's_rate_over_D's": 2.5}}}]}, {"charge": "−1", "start": {"hydrogen_is": "H on metal", "hydrogen": [{"nearest_O_Å": 2.56, "its_metals": "In at 2.00 Å (5 O), In at 2.09 Å (4 O)", "Bader_charge_e": -0.51}]}, "search": "22 relaxations at neighbouring places, 14 NEBs and 22 saddles", "ionising": "It can give electrons to the conduction band, as it becomes a hydroxyl. In r²SCAN the lowest such way found has its top 1.20 eV over the start. That is only an upper bound, and has no rate, since the band lies well over its true edge at this k-point.", "hops": [{"hop": "H moves among the metals", "saddles_on_the_way": 1, "H_moves_Å": [2.89], "film's_change": {"furthest_move": "Zn by 1.09 Å", "move_over_0.5_Å": "1 Zn, 2 O and 1 In", "bonds_broken": "2 Zn–O", "bonds_made": "3 Zn–O"}, "saddle": {"its_unstable_mode_moves_most": "H", "hydrogen": [{"nearest_O_Å": 2.417, "its_metals": "Zn at 1.71 Å (4 O), In at 2.06 Å (4 O)", "Bader_charge_e": -0.48}], "atoms_within_3.5_Å_of_the_moving_H_xyz": "H 0.00 0.00 0.00; Zn 0.83 -0.10 -1.50; In -0.31 -1.66 1.18; O -1.89 -0.36 1.46; O 0.89 -2.28 -0.62; Zn -1.59 1.65 1.08; O 0.48 1.86 -1.70; In 1.65 1.98 0.20; O 2.59 0.15 -0.49; O -2.50 1.52 -0.57; O 0.06 2.71 1.37; O 1.52 -1.66 2.24; In -3.11 -0.40 -0.46; Zn -0.71 -2.86 -1.41; In 2.76 -1.79 0.47; Zn -1.45 2.45 -1.95", "imaginary_wavenumber_cm⁻¹": 137}, "end": {"hydrogen_is": "H on metal", "hydrogen": [{"nearest_O_Å": 2.659, "its_metals": "Zn at 1.64 Å (3 O), Zn at 1.92 Å (4 O), In at 2.29 Å (5 O)", "Bader_charge_e": -0.46}]}, "end_over_the_start_eV": {"r²SCAN": -0.44, "HSE06": -0.37, "DD-PBE0": -0.37, "HISS": -0.3, "HSE06, relaxed": -0.37}, "barrier_eV": {"r²SCAN": 0.29, "HSE06": 0.3, "DD-PBE0": 0.3, "HISS": 0.33, "HSE06, relaxed": 0.31}, "barrier's_range_across_methods": {"eV": 0.04, "percent_of_their_mean": 12}, "zero-point_change_eV": -0.02, "rates": {"100 °C": {"prefactor_THz": 4.8, "log10_of_the_rate_per_second": {"r²SCAN": 8.7, "HSE06": 8.6, "DD-PBE0": 8.6, "HISS": 8.2, "HSE06, relaxed": 8.5}, "range_in_decades": 0.5, "H's_rate_over_D's": 1.0}, "250 °C": {"prefactor_THz": 4.8, "log10_of_the_rate_per_second": {"r²SCAN": 9.9, "HSE06": 9.8, "DD-PBE0": 9.8, "HISS": 9.5, "HSE06, relaxed": 9.7}, "range_in_decades": 0.4, "H's_rate_over_D's": 1.0}, "400 °C": {"prefactor_THz": 4.8, "log10_of_the_rate_per_second": {"r²SCAN": 10.5, "HSE06": 10.4, "DD-PBE0": 10.4, "HISS": 10.2, "HSE06, relaxed": 10.4}, "range_in_decades": 0.3, "H's_rate_over_D's": 1.0}}}]}], "note_on_the_runs": "A run of rough relaxations has up to four, with the time of all and the steps of the longest.", "run_times": ["rough r²SCAN relaxations of a search, in our DFT code, 11 runs (154 atoms): 95 to 627 s each on 8 vCPUs (AMD EPYC, Intel Xeon).", "rough r²SCAN bands, with their saddles and descents, in our DFT code, 62 runs (154 atoms): 75 to 2,641 s each on 8 vCPUs (AMD EPYC, Intel Xeon).", "rough r²SCAN relaxations of a search, in our DFT code (154 atoms): 234 s on 4 vCPUs (Intel Xeon).", "r²SCAN saddle search and single point, in our DFT code, 5 runs (154 atoms): 209 to 415 s each on 8 vCPUs (AMD EPYC, Intel Xeon).", "single points in HSE06, DD-PBE0, HISS, with the search for lower states, in our DFT code (154 atoms): 38 s on one H100.", "HSE06 saddle search and single point, in our DFT code (154 atoms): 28 s on one H100.", "r²SCAN relaxation and single point, in our DFT code, 4 runs (154 atoms): 126 to 189 s each on 8 vCPUs (AMD EPYC).", "single points in HSE06, DD-PBE0, HISS, with the search for lower states, in our DFT code, 7 runs (154 atoms): 33 to 41 s each on one H200.", "HSE06 relaxation and single point, in our DFT code, 4 runs (154 atoms): 17 to 22 s each on one H200.", "the whole cell's rough r²SCAN force constants, by finite differences, in our DFT code, 4 runs (154 atoms): 162 to 216 s each on one H100.", "HSE06 saddle search and single point, in our DFT code, 3 runs (154 atoms): 23 to 25 s each on one H200.", "the whole cell's rough r²SCAN force constants, by finite differences, in our DFT code, 4 runs (154 atoms): 131 to 152 s each on one H200.", "single points in r²SCAN, HSE06, DD-PBE0, HISS, with the search for lower states, in our DFT code, 3 runs (154 atoms): 41 to 52 s each on one H100."]}